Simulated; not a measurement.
{"formula": "MgCo2Mn2O8", "space_group": "Imm2", "property": "refractive index and optical absorption", "method": {"name": "r²SCAN+U by independent particles, moved to HSE06's gap, without excitons, local fields, phonons or spin–orbit coupling", "program": "dft"}, "notes": ["In a magnet one shift for all transitions is crude, and those within an ion's own shell, which colour many such crystals, are missing.", "The onsets share the error of HSE06's gap. In our tests on 44 magnetic insulators of 3d metals, HSE06 missed the measured gap, mostly an edge of absorption, by 0.7 eV on average, and was usually too wide.", "The remaining notes are on the crystal's structure and ground state.", "In our tests on oxides, the gap in r²SCAN with a U missed measured ones by 0.5 eV on average, and was about as often too wide as too narrow.", "r²SCAN+U can choose the wrong magnetic order, or give one to a crystal that really has none."], "caution": "Some of these results are doubtful; see the notes after them.", "structure": {"cell": {"a": 5.72, "b": 5.749, "c": 8.046}, "sites": [["Mg", "2a", 0, 0, 0], ["Co", "4c", 0.2471, 0, 0.3799], ["Mn", "4d", 0, 0.2448, 0.6246], ["O", "4c", 0.219, 0, 0.6161], ["O", "4c", 0.2774, 0, 0.1394], ["O", "4d", 0, 0.219, 0.3942], ["O", "4d", 0, 0.2783, 0.8641]], "relaxed_in": "r²SCAN+U (U = 2.3 eV on Co and 1.7 eV on Mn)", "starting_structure": "a calculated one from the Materials Project"}, "values": {"refractive_index_at_long_wavelengths": 2.31, "electronic_permittivity": 5.34, "refractive_index_at_589_nm": 2.43, "refractive_index_at_589_nm_by_polarisation": {"along a": 2.39, "along b": 2.45, "along c": 2.45}, "birefringence_at_long_wavelengths": 0.051, "birefringence_at_589_nm": 0.064, "abbe_number": 14, "onset_of_direct_absorption_at_1_per_μm_eV": 3.45, "onset_above_band_gap_eV": 0.28, "onset_of_direct_absorption_at_10_per_μm_eV": 3.81, "direct_absorption_at_589_nm_per_μm": 0, "efficiency_of_an_ideal_solar_cell_0.5_μm_thick_by_direct_absorption_percent": 1.4}, "ground_state": {"method": "r²SCAN+U", "program": "dft", "energy_above_hull_meV_per_atom": 31, "magnetic_order": "antiferromagnetic"}, "notes_on_the_results": {"notes": ["The shift to HSE06's gap, of 1.20 eV, is probably set by d or f levels. It would then be false for the other transitions, and this spectrum far from the real one.", "Every transition is moved up by 1.20 eV, which makes the least direct gap 3.30 eV, as in HSE06. The band gap in HSE06 is 3.17 eV, and without phonons nothing is absorbed between the two.", "The transition across r²SCAN+U's least direct gap is forbidden or nearly so: its Kane energy 2|p|²/m is under 0.01 eV. The first transition at that point whose mean Kane energy is 1 eV or more lies 1.58 eV higher.", "Some polarisation reaches 1 per μm at 3.42 eV, and at 3.65 eV all of them do, a spread of 0.23 eV. By axis, it is first reached at 3.47 eV along a, 3.42 eV along b and 3.65 eV along c.", "Up to 10 eV, the mean ε₂, smoothed by 0.1 eV, has peaks of 4.9 at 4.2 eV and 8.1 at 6.1 eV.", "Sunlight (AM1.5G) offers 1.1 mA/cm² above the band gap of 3.17 eV, of which a film 500 nm thick on a mirror, with no reflection at its front, absorbs 0.6 by direct transitions. With only the radiative loss of a perfect absorber with that gap, a film's efficiency would be 1.4%.", "If this gap lies between the filled and the empty d levels of Co, HSE06 may overstate it, since in pyrite it sets such levels over 1 eV farther apart than GW does (Zhang and Jiang, 2021, Front. Chem. 9, 747972). The onsets would then be too high, and the index too low.", "The remaining notes are on the crystal's structure and ground state.", "Learned potentials relaxed some other structures of this formula and put them higher, and DFT didn't calculate them, so one may still be lower."], "on_the_method": {"known_error": "In our test on pyrite, in which so large a shift was set by d levels, this method put the edge of absorption over 1 eV too high."}}, "run_times": {"this_property": ["HSE06 single point with band energies (26 atoms, 36 k-points, bands at 7 k-points, spin-polarised): 88 s on 16 vCPUs (Intel Xeon).", "r²SCAN+U single point with independent-particle optics (26 atoms, 150 k-points, 75-point k-mesh for the optics, 226 bands, k·p interpolation between the k-points, spin-polarised): 2.5 min on 16 vCPUs (Intel Xeon).", "r²SCAN+U single point with independent-particle optics (26 atoms, 150 k-points, 1 k-point for the optics, 75 empty bands, spin-polarised): 3.7 min on 16 vCPUs (Intel Xeon).", "Together these used 2.0 vCPU-hours."]}}